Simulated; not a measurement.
{"material": "amorphous Si₆₀La₁₈Al₁₂Ti₁₀ oxide", "family": "silicate glasses and oxynitrides", "design": {"base": "Si", "second": "Al", "second_percent": 12, "third": "La", "third_percent": 18, "fourth": "Ti", "fourth_percent": 10, "nitrogen": 0}, "nominal_atomic_percent": {"Al": 4.21, "La": 6.32, "O": 64.91, "Si": 21.05, "Ti": 3.51}, "method": "One cell of this glass, which learned potentials quenched from the melt and DFT then relaxed. One cell's values scatter about the glass's. Springs kept the hot anions from pairing. So fast a quench leaves more disorder than a real glass has, and the composition may really crystallise or unmix. VASP then calculated the cells in r²SCAN+rVV10 at one k-point, without spin. A cell counts as relaxed if no force is over 0.15 eV/Å. A learned potential proposes how the ions follow a strain or a field, and directions in which it slides are pinned. That can leave one cell's modulus a fifth too high. The moduli are Voigt's averages, an upper bound. Neighbours are counted within 1.32 times the cation's usual distance to its three nearest anions, and their means are over the cations. The mean bond length averages each kind of bond's median. The formation energy is from the elements' crystals and molecules, whose runs had their own cutoff and k-meshes, with no correction. The electrons' responses are plain r²SCAN's. The spectrum is of independent electrons on a finer mesh, with the empty bands raised by HSE06's shift. Tauc's line is fitted where α is 30,000 to 200,000 per cm, and no gap is given where it ends well below the cells' lowest transitions. The index is at 633 nm, from ε∞ in a finite field, with that spectrum's dispersion.", "check_against_measurements": {"summary": "Against measurements on dense films and bulk glasses of oxides and oxynitrides, this method's mean error, and its root-mean-square error in a change, were: density 1% low and 5% (45 cases); Young's modulus 18% low and 21% (29 cases); index 1% high and 3% (34 cases); dielectric constant κ 3% low and 37% (76 cases); Tauc gap 13% low and 23% (31 cases, and 1 with no value). Over amorphous materials of all sorts, they were 1% high and 2% for 50 bond lengths, and 1% high and 13% for 53 coordination numbers. No formation energy or thermal conductivity was compared.", "properties": {"density": {"bar": "met", "least_change_taken_as_resolved": "12%"}, "Young's modulus": {"bar": "missed, with an error in a change of 21% (23% among films), against a bar of 11% and 64% for predicting no change", "least_change_taken_as_resolved": "26%"}, "refractive index": {"bar": "missed, with an error in a change of 4.1% among films, against a bar of 3.5% and 19% for predicting no change", "least_change_taken_as_resolved": "7%"}, "dielectric constant κ": {"bar": "missed, with an error in a change of 37% (45% among films), against a bar of 15% and 90% for predicting no change", "least_change_taken_as_resolved": "57%"}, "Tauc gap": {"bar": "missed, with an error in a change of 23%, against a bar of 9% and 39% for predicting no change", "least_change_taken_as_resolved": "26%"}, "mean bond length": {"bar": "missed, with an error in a change of 2.7% among films, against a bar of 2% and 22% for predicting no change", "least_change_taken_as_resolved": "4%"}, "mean coordination number": {"bar": "missed, with an error in a change of 13% (15% among films), against a bar of 10% and 69% for predicting no change", "least_change_taken_as_resolved": "17%"}}}, "atoms_in_the_cell": {"Al": 4, "La": 6, "O": 63, "Si": 21, "Ti": 3}, "density_g_per_cm3": 3.415, "youngs_modulus_gpa": 75.244, "mean_coordination": 4.794, "mean_bond_length_angstrom": 1.919, "formation_energy_ev_per_atom": -3.178, "static_dielectric_constant": 9.361, "refractive_index": 1.703, "tauc_gap_ev": 4.05, "bulk_modulus_gpa": 47.919, "shear_modulus_gpa": 30.382, "electronic_dielectric_constant": 2.841, "hse06_gap_between_levels_at_gamma_ev": 4.454, "failures": [], "structure_from_the_learned_potential": {"cubic_cell_side_angstrom": 10.989, "positions_angstrom": {"Al": [[7.928, 0.199, 9.515], [1.31, 3.69, 6.696], [8.68, 10.504, 4.92], [0.165, 9.858, 3.023]], "La": [[0.372, 6.465, 5.054], [5.233, 10.629, 6.904], [2.217, 9.242, 9.89], [7.872, 4.838, 4.153], [6.279, 3.538, 7.931], [4.874, 6.281, 2.662]], "O": [[3.692, 10.356, 5.031], [4.737, 3.887, 3.051], [4.802, 8.384, 9.115], [10.173, 4.799, 3.718], [10.783, 2.842, 6.778], [0.22, 5.403, 0.762], [10.436, 9.05, 9.945], [5.711, 6.265, 0.545], [5.23, 1.912, 4.92], [6.291, 10.56, 9.18], [3.814, 3.92, 5.484], [4.597, 8.304, 6.5], [1.032, 5.403, 7.153], [9.508, 3.785, 10.511], [2.028, 6.017, 2.548], [1.805, 7.366, 8.805], [8.724, 10.762, 10.982], [7.312, 3.066, 5.922], [4.823, 9.892, 0.252], [1.03, 3.507, 2.398], [10.651, 2.165, 4.221], [7.827, 1.969, 9.51], [9.366, 0.733, 5.98], [8.973, 6.439, 5.543], [8.747, 10.319, 8.283], [10.618, 5.865, 9.317], [6.001, 8.618, 2.206], [3.087, 6.489, 5.268], [8.074, 8.961, 5.46], [7.027, 8.433, 10.576], [2.773, 4.341, 0.755], [1.274, 4.156, 4.956], [3.273, 8.132, 3.308], [9.568, 7.943, 7.521], [8.668, 6.173, 0.171], [0.018, 10.148, 1.283], [5.643, 5.794, 4.891], [10.5, 9.713, 4.79], [3.015, 2.311, 9.922], [7.012, 0.288, 5.363], [3.107, 0.061, 8.395], [8.876, 10.982, 3.153], [6.438, 5.767, 9.042], [2.316, 8.059, 0.833], [4.199, 10.776, 2.564], [8.406, 2.091, 1.207], [4.858, 1.854, 7.968], [3.029, 1.83, 3.847], [9.033, 8.51, 1.353], [0.265, 9.832, 7.609], [1.639, 8.764, 5.804], [0.613, 8.091, 3.054], [7.485, 2.165, 3.502], [2.026, 4.732, 9.35], [1.666, 10.644, 3.355], [4.624, 5.551, 7.283], [6.588, 0.247, 1.798], [0.993, 0.596, 5.894], [2.43, 2.614, 7.431], [4.608, 4.337, 9.94], [7.033, 7.419, 7.184], [7.309, 6.333, 2.602], [6.904, 3.896, 10.853]], "Si": [[7.902, 1.019, 2.341], [1.131, 5.927, 8.696], [10.66, 1.608, 5.78], [4.275, 5.459, 5.686], [1.466, 4.812, 1.574], [8.198, 2.896, 10.814], [3.112, 0.2, 3.686], [8.417, 7.714, 6.366], [0.268, 3.588, 3.815], [0.6, 10.03, 6.012], [5.947, 5.149, 10.461], [2.003, 7.691, 2.336], [3.07, 3.9, 10.227], [9.96, 5.346, 10.7], [5.789, 9.289, 10.079], [9.93, 9.277, 8.38], [9.764, 9.626, 0.415], [5.432, 10.07, 1.799], [3.259, 1.675, 8.41], [6.841, 1.837, 4.962], [4.172, 2.942, 4.196]], "Ti": [[3.323, 8.443, 5.193], [7.604, 7.417, 1.111], [5.486, 7.093, 7.906]]}}, "structure_relaxed_by_dft": {"cubic_cell_side_angstrom": 10.927, "positions_angstrom": {"Al": [[7.886, 0.165, 9.403], [1.264, 3.703, 6.655], [8.676, 10.333, 4.895], [0.038, 9.903, 2.957]], "La": [[0.252, 6.465, 5.032], [5.101, 10.612, 6.863], [2.108, 9.259, 9.886], [7.753, 4.694, 4.068], [6.341, 3.52, 7.899], [4.807, 6.272, 2.673]], "O": [[3.56, 10.314, 5.021], [4.922, 3.822, 3.084], [4.723, 8.347, 9.101], [10.076, 4.78, 3.662], [10.674, 2.847, 6.743], [0.232, 5.443, 0.746], [10.301, 8.873, 9.849], [5.703, 6.233, 0.556], [5.245, 1.789, 4.896], [6.228, 10.52, 9.113], [3.855, 3.877, 5.46], [4.554, 8.282, 6.477], [1.02, 5.416, 7.099], [9.517, 3.759, 10.461], [1.962, 6.025, 2.6], [1.767, 7.404, 8.739], [8.685, 10.684, 10.878], [7.295, 2.938, 5.9], [4.79, 9.889, 0.279], [1.017, 3.5, 2.351], [10.58, 2.158, 4.184], [7.845, 1.938, 9.419], [9.266, 0.73, 5.909], [8.758, 6.175, 5.635], [8.655, 10.17, 8.17], [10.534, 5.865, 9.236], [5.92, 8.526, 2.218], [3.084, 6.439, 5.199], [8.105, 8.712, 5.198], [6.97, 8.412, 10.537], [2.812, 4.421, 0.789], [1.246, 4.163, 4.922], [3.214, 8.146, 3.294], [9.606, 7.873, 7.305], [8.595, 6.133, 0.169], [0.065, 10.051, 1.154], [5.64, 5.793, 4.904], [10.456, 9.657, 4.819], [2.99, 2.361, 9.907], [6.984, 0.116, 5.306], [3.072, 0.11, 8.377], [9.03, 10.832, 3.078], [6.464, 5.759, 8.972], [2.296, 7.999, 0.831], [4.19, 10.743, 2.593], [8.41, 2.047, 1.19], [4.825, 1.905, 7.929], [3.029, 1.861, 3.822], [8.974, 8.461, 1.378], [0.28, 9.823, 7.624], [1.601, 8.672, 5.818], [0.538, 8.119, 3.03], [7.554, 2.013, 3.51], [2.033, 4.792, 9.325], [1.578, 10.669, 3.274], [4.571, 5.563, 7.28], [6.637, 0.149, 1.848], [0.986, 0.616, 5.882], [2.383, 2.65, 7.412], [4.621, 4.349, 9.875], [6.996, 7.599, 7.243], [7.245, 6.282, 2.6], [6.913, 3.859, 10.769]], "Si": [[7.972, 0.929, 2.303], [1.121, 5.953, 8.638], [10.572, 1.607, 5.745], [4.266, 5.428, 5.681], [1.458, 4.837, 1.577], [8.208, 2.858, 10.733], [3.037, 0.227, 3.658], [8.319, 7.586, 6.291], [0.254, 3.585, 3.771], [0.617, 9.978, 6.019], [5.971, 5.137, 10.394], [1.933, 7.696, 2.339], [3.082, 3.954, 10.192], [9.907, 5.343, 10.631], [5.729, 9.263, 10.034], [9.87, 9.158, 8.28], [9.697, 9.513, 0.367], [5.396, 10.002, 1.828], [3.232, 1.73, 8.393], [6.864, 1.687, 4.95], [4.237, 2.892, 4.189]], "Ti": [[3.278, 8.382, 5.18], [7.531, 7.369, 1.131], [5.443, 7.1, 7.894]]}}, "run_times": ["melt and quench on the learned potential PET-MAD-S 1.6 (with VASP's single points, to correct its pressure), 6 runs (97 to 102 atoms): 5,523 to 6,739 s each on 4 vCPUs (AMD EPYC).", "r²SCAN+rVV10 relaxation in VASP, 6 runs (97 to 102 atoms): 638 to 3,144 s each on 16 vCPUs (AMD EPYC).", "r²SCAN response to a field in VASP, 4 runs (97 to 102 atoms): 1,736 to 3,341 s each on 16 vCPUs (AMD EPYC).", "r²SCAN response to a field in VASP (again, by damped steps, as the Born charges had missed their sum rule), 3 runs (97 to 102 atoms): 2,572 to 3,184 s each on 16 vCPUs (AMD EPYC).", "r²SCAN+rVV10 force constants in VASP, 4 runs (97 to 102 atoms): 763 to 1,411 s each on 16 vCPUs (AMD EPYC).", "r²SCAN+rVV10 elastic constants in VASP, 5 runs (97 to 102 atoms): 1,125 to 2,462 s each on 16 vCPUs (AMD EPYC, Intel Xeon).", "HSE06 levels in VASP, 4 runs (97 to 102 atoms): 212 to 270 s each on 16 vCPUs (AMD EPYC, Intel Xeon).", "r²SCAN optical spectrum in VASP, 4 runs (97 to 102 atoms): 790 to 1,315 s each on 16 vCPUs (AMD EPYC, Intel Xeon).", "r²SCAN+rVV10 elastic constants in VASP, with no result: 1,705 s on 16 vCPUs (AMD EPYC)."]}